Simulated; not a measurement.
{"formula": "CdGeAsP", "space_group": "Cc", "property": "surface energy and band edges", "of": {"face": "(1 1 0)", "terminations": ["half a plane of Cd, with As at 0.64 Å beneath it as cut", "half a plane of Cd, with As at 0.79 Å and Ge at 1.34 Å beneath it as cut"]}, "method": {"name": "r²SCAN on a slab, with HSE06 for the band edges that are marked so", "program": "dft", "known_error": "We haven't tested such a face's values against measurement."}, "notes": ["The surface stress is rough: in our test on one face of a metal, it went from 0.8 to 1.9 N/m with the mesh and the thickness.", "The cut leaves half of one plane on each side, and a face that ends in a whole plane can have very different values.", "The cut breaks 5.5 Cd–As (2.65 Å), 2.7 Cd–P (2.56 Å) and 2.7 Ge–As (2.44 Å) bonds per nm², for the two new faces together.", "The slab's two sides differ, so its energy and stress are their means, and any pair of numbers is in the order of the terminations.", "The slab is bare and stoichiometric. A learned potential (PET-OMat) chose its cut and starting positions, from which r²SCAN relaxed it, with its middle held. A reconstruction may have been missed."], "caution": "Some of these results are doubtful; see the notes after them.", "values": {"mean_surface_energy_J_per_m2": 0.78, "ionisation_energy_eV": null, "electron_affinity_eV": null, "mean_tensile_surface_stress_averaged_over_directions_N_per_m": 0.7, "outer_atoms_move_out_from_slab_middle_A": [{"Cd": -0.89}, {"Cd": -0.82}]}, "structure": {"cell": {"a": 8.302, "b": 8.304, "c": 6.871, "beta": 126.49}, "sites": [["Cd", "4a", 0, 0.1343, 0], ["Ge", "4a", 0.0128, 0.3795, 0.5005], ["As", "4a", 0.1481, 0.1378, 0.7493], ["P", "4a", 0.1182, 0.3931, 0.2513]], "relaxed_in": "r²SCAN", "starting_structure": "a calculated one from the Open Quantum Materials Database", "slab": {"atoms": 64, "thickness_A": 20.8, "surface_cell": {"a": 6.87, "b": 10.83, "gamma": 100.3}}}, "ground_state": {"method": "r²SCAN", "program": "dft", "energy_above_hull_meV_per_atom": 3, "magnetic_order": "none"}, "notes_on_the_results": {"notes": ["Once relaxed, the slab seems to have an electric field inside, which tilts its levels from one face to the other. So its levels are unreliable, and aren't given as values.", "Relaxing forms new As–P bonds of 2.41 Å.", "It moves As atoms by up to 1.4 Å, so the values are of a face that has rearranged, and may no longer end as it was cut.", "The slab has no gap, because its faces have states of their own or charge passes between them. Moments or a larger reconstruction could open a gap and lower the energy.", "Another cut of this face gives 0.7 J/m², as the mean of its two sides.", "Another cut of this face, which the learned potential puts about as low or lower, wasn't calculated to the end or failed a check.", "The remaining notes are on the crystal's structure and ground state.", "At its size, the gap in r²SCAN is typically 20 to 40% too narrow, by our tests, and can be under half the real one."]}, "run_times": {"this_property": ["The learned potential PET-OMat, first guess at the structure, which DFT may not use (8 atoms): 11 s on 4 vCPUs (Intel Xeon).", "The learned potential PET-OMat, screening and relaxations of candidate slabs, 3 runs (at most 128 atoms): from 50 s (1 face) to 2.9 min (13 faces) on 16 vCPUs (Intel Xeon), summing to 4.7 min.", "r²SCAN relaxation in a fixed cell, 11 runs (cell with vacuum): from 35 s (24 atoms, 16 k-points, 7 steps) to 7.0 min (64 atoms, 24 k-points, 7 steps) on 16 vCPUs (Intel Xeon), summing to 30 min.", "r²SCAN single point, 27 runs: from 18 s (16 atoms, 105 k-points) to 5.2 min (64 atoms, 40 k-points, cell with vacuum) on 16 vCPUs (Intel Xeon), summing to 42 min.", "r²SCAN single point, 5 runs: from 19 s (8 atoms, 175 k-points) to 65 s (24 atoms, 9 k-points, cell with vacuum) on 4 vCPUs (Intel Xeon), summing to 3.0 min.", "r²SCAN single point with band energies, 4 runs (cell with vacuum): from 78 s (40 atoms, 25 k-points, bands at 20 k-points) to 4.4 min (64 atoms, 15 k-points, bands at 22 k-points) on 16 vCPUs (Intel Xeon), summing to 11 min.", "r²SCAN single point with band energies, 2 runs (8 atoms, bands at 1 k-point): 16 s (75 k-points) and 24 s (5×5×5 k-mesh) on 4 vCPUs (Intel Xeon).", "HSE06 single point with band energies (8 atoms, 75 k-points, bands at 3 k-points): 33 s on 16 vCPUs (AMD EPYC).", "HSE06 single point, 5 runs (cell with vacuum): from 87 s (24 atoms, 9 k-points) to 7.0 min (48 atoms, 6 k-points) on 16 vCPUs (Intel Xeon), summing to 18 min.", "Together these used 29 vCPU-hours.", "These runs were for 7 cuts of its faces together."]}}